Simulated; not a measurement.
{"formula": "Cd5Se4S", "space_group": "P3m1", "property": "point defect", "of": {"defect": "Se vacancy", "site": ["Se", "1b", "1/3", "2/3", 0.8225]}, "method": {"name": "r²SCAN+rVV10 supercell at one k-point, searched from several starting structures in PBEsol, corrected for its size, and set against HSE06's band edges", "program": "VASP 6.6.1, with our DFT code for the band edges and the permittivity, and pydefect 0.10.1 for the correction", "known_error": "Seven anion vacancies' levels were 0.6 eV from measured ones on average; formation energies were 0.5 eV off for Schottky and Frenkel pairs, nearly all in halides, and a like calculation of neutral oxygen vacancies was 0.8 eV off."}, "notes": ["Only the nearest neighbours are listed, so longer bonds may be left out."], "caution": "Some of these results are doubtful; see the notes after them.", "structure": {"cell": {"a": 4.281, "c": 34.916}, "sites": [["Cd", "1a", 0, 0, 0], ["Cd", "1a", 0, 0, 0.1952], ["Cd", "1a", 0, 0, 0.3902], ["Cd", "1a", 0, 0, 0.5934], ["Cd", "1a", 0, 0, 0.7966], ["Cd", "1b", "1/3", "2/3", 0.0934], ["Cd", "1b", "1/3", "2/3", 0.2885], ["Cd", "1b", "1/3", "2/3", 0.4918], ["Cd", "1b", "1/3", "2/3", 0.695], ["Cd", "1b", "1/3", "2/3", 0.8983], ["Se", "1a", 0, 0, 0.1193], ["Se", "1a", 0, 0, 0.3145], ["Se", "1a", 0, 0, 0.5177], ["Se", "1a", 0, 0, 0.7209], ["Se", "1a", 0, 0, 0.9241], ["Se", "1b", "1/3", "2/3", 0.4161], ["Se", "1b", "1/3", "2/3", 0.6193], ["Se", "1b", "1/3", "2/3", 0.8225], ["S", "1b", "1/3", "2/3", 0.0207], ["S", "1b", "1/3", "2/3", 0.2159]], "relaxed_in": "r²SCAN+rVV10", "starting_structure": "a calculated one from the Alexandria database"}, "values": {"host_band_gap_eV": 1.57, "stable_charges": [2, 0], "further_charges_may_be_stable": true, "transition_levels": [{"charges": "+2/0", "above_valence_band_eV": 0.73, "below_conduction_band_eV": 0.84}], "formation_energy_with_fermi_level_at_valence_band_top_eV": {"+2": -0.3, "+1": 0.9, "0": 1.16}, "formation_energy_with_fermi_level_in_mid_gap_eV": 1.16, "growth_for_these_energies": {"favours_the_defect": "most", "chemical_potentials_from_elements_at_0_K_eV": {"Se": -1.45}, "in_equilibrium_with": ["elemental Cd", "solid CdSe from the Materials Project"]}, "opposite_growth": {"chemical_potentials_from_elements_at_0_K_eV": {"Se": 0.0}, "in_equilibrium_with": ["elemental Se"], "adds_to_formation_energy_eV": 1.45}, "capture_of_a_carrier": {"charge_before": 1, "captures": "hole", "zero_phonon_line_eV": 1.2, "relaxation_energy_eV": 0.47, "mean_phonon_energy_meV": 8, "huang_rhys_factor": 62.0, "classical_barrier_to_nonradiative_capture_eV": 0.29, "emission_peak_if_radiative_eV": 0.73, "emission_width_at_300_K_eV": 0.37}}, "ground_state": {"method": "r²SCAN+rVV10", "program": "our DFT code", "energy_above_hull_meV_per_atom": 5, "magnetic_order": "none"}, "notes_on_the_results": {"notes": ["Charges from +2 to 0 were calculated, in a supercell of 80 atoms whose images lie 8.6 Å apart. There, at one mean-value k-point, away from Γ, VASP relaxed nine defect structures with PBEsol, and then, with r²SCAN+rVV10, the best at each charge that the defect held. A relaxation stops, often at its first step in the second functional, once it is predicted to gain under 4 meV more in the first or 8 meV in the second, and that gain is counted. One that runs out of steps may have up to 50 meV left. The size correction (after Kumagai and Oba) uses a static permittivity taken as 9.3 to 9.8 by axis. In our DFT code's perturbation theory with r²SCAN a polar vibration is too near zero in frequency to fix the permittivity, and that vibration is taken as real and very soft. Of three sites it is on the one that is lowest at a charge of +2, by 0.02 and 0.14 eV in PBEsol. Its other charges were started only there, and on another site its levels may differ. Of the eight sites that Se has, only three were calculated.", "Aligned by the mean electrostatic potential, HSE06's valence-band top lies 0.27 eV below r²SCAN+rVV10's, and its conduction-band bottom 0.25 eV above r²SCAN+rVV10's, whose gap is 1.05 eV with the supercell's settings. Unless it is said below, a deep level stays put while those edges move, so its depth changes by that edge's shift.", "The level (+2/0) takes more than one electron at once (negative U), and there the charge +1 lies 0.47 eV higher.", "At a charge of +2, one Cd atom nearby moves 1.2 Å away from the site, and then has 3 Se at 2.55 to 2.58 Å and 1 S at 3.01 Å. At a charge of 0, its 4 nearest Cd (at first 2.63 Å away) move by up to 0.8 Å outwards and 0.7 Å inwards.", "These energies put the crystal 5 meV per atom above its competing phases of other formulas, which is within the functional's error, so it is taken as level with them, which narrows the chemical potentials' range or fixes them.", "At a charge of +1 the defect can capture a hole from the valence-band top, which frees 1.20 eV. The atoms then move, by 10.9 amu^½ Å in mass-weighted distance, and give 0.47 eV to phonons, so the emission peaks at 0.73 eV. By the forces that set off that motion, the phonons' mean energy is 8 meV, and so the Huang–Rhys factor is 62. That makes the band 0.14 eV wide at half its height in the cold, and 0.37 eV at 300 K. The two states' parabolas cross 0.29 eV up, which is the classical barrier to capture without light. Any error in HSE06's gap passes into these energies. This capture is at the level (+2/+1), 1.20 eV above the valence-band top and 0.37 eV below the conduction-band bottom. That isn't among the levels above, since the state at a charge of +1 misses being stable by 0.47 eV where it comes nearest. In that state, with one unpaired electron and 58% of the atoms' spin on three Cd and one Se, its 4 nearest Cd (at first 2.63 Å away) move by up to 0.8 Å outwards and 0.2 Å inwards. Stiff modes rule the phonons' mean energy, so the Huang–Rhys factor is a lower bound. In our tests in GaN, this method's emission peaks were 0.15 to 0.9 eV too low.", "No run was made at a negative charge, since the search stops where PBEsol shows no level of the defect's own for more electrons, so such a state isn't ruled out. Not every starting structure settled in the search for a distortion that traps an electron at a charge of +2, so a lower state at a charge of +1 may have been missed.", "With the Fermi level less than 0.15 eV above the valence-band top its energy is below zero, so it would form until it had pushed the Fermi level back.", "The remaining notes are on the crystal's structure and ground state.", "At its size, the gap in r²SCAN+rVV10 is typically 20 to 40% too narrow, by our tests, and can be under half the real one."]}, "run_times": {"this_property": ["Our DFT code, r²SCAN single point (20 atoms, 27 k-points): 28 s on 4 vCPUs (AMD EPYC).", "Our DFT code, r²SCAN single point (20 atoms, 144 k-points): 23 s on 16 vCPUs (AMD EPYC).", "Our DFT code, r²SCAN single point with band energies (20 atoms, 27 k-points, bands at 26 k-points): 19 s on 16 vCPUs (AMD EPYC).", "Our DFT code, r²SCAN single point with band energies (20 atoms, 27 k-points, bands at 6 k-points): 28 s on 4 vCPUs (AMD EPYC).", "Our DFT code, HSE06 single point (20 atoms, 49 k-points): 3.8 min on 16 vCPUs (AMD EPYC).", "Our DFT code, r²SCAN single point with band energies (20 atoms, 49 k-points, bands at 4 k-points): 1.7 min on 4 vCPUs (AMD EPYC 7R43).", "Our DFT code, r²SCAN DFPT Γ-point phonons, permittivity and Born charges with their ground state (20 atoms, 64 k-points, 200-point k-mesh for the density and further k-points of its own for the field's response): 6.2 min on 16 vCPUs (Intel Xeon 6975P-C).", "pydefect, finite-size charge corrections, 17 runs: 2 to 6 s each on 4 vCPUs, summing to 49 s.", "Its runs, timed or not, include those on the perfect crystal, and any on an element, but not those behind its hull of competing phases."]}}